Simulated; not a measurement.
{"formula": "Ba2AuSi3", "space_group": "Fddd", "property": "plasma frequency and Fermi velocity", "method": {"name": "r²SCAN", "program": "The DFT code and BoltzTraP2 26.3.1", "known_error": "In our tests on 28 metals, its plasma frequencies missed the measured ones by 13% in the median and were mostly too high, most of all in the magnets Fe and FeSn, at 1.7 and 2.6 times the measured."}, "notes": ["BoltzTraP2 interpolated the bands from 475 irreducible k-points. The sums over the Fermi surface are at 300 K, without spin–orbit coupling. The plasma frequency is Drude's, unscreened. All electrons are taken to have one mean free path λ, which isn't calculated. Correlations that make electrons heavier are left out."], "caution": "Some of these results are doubtful; see the notes after them.", "values": {"plasma_frequency_eV": 0.73, "rms_fermi_velocity_1e5_m_per_s": 1.94, "resistivity_times_mean_free_path_1e-16_ohm_m2": 199, "lowest_plasma_frequency_eV": 0.63, "highest_plasma_frequency_eV": 0.79, "resistivity_times_mean_free_path_along_best_axis_1e-16_ohm_m2": 169, "resistivity_times_mean_free_path_along_worst_axis_1e-16_ohm_m2": 253}, "structure": {"origin_choice": 2, "cell": {"a": 8.499, "b": 14.725, "c": 20.103}, "sites": [["Ba", "16g", 0.125, 0.125, 0.0005], ["Ba", "16g", 0.125, 0.125, 0.5012], ["Au", "16f", 0.125, 0.2919, 0.125], ["Si", "16f", 0.125, 0.4624, 0.125], ["Si", "32h", 0.1182, 0.2938, 0.8769]], "relaxed_in": "r²SCAN", "starting_structure": "a calculated one from the Alexandria database"}, "ground_state": {"method": "r²SCAN", "program": "dft", "energy_above_hull_meV_per_atom": 0, "magnetic_order": "none"}, "notes_on_the_results": {"notes": ["The plasma frequency is 0.79 eV along b, 0.75 along a and 0.63 along c, with a root mean square of 0.73. On their own k-mesh, these sums have 0.14 states per eV and atom at the Fermi level.", "The resistivity times λ is 169 × 10⁻¹⁶ Ω m² along b, 193 along a and 253 along c, with a harmonic mean of 199.", "In this method it has few carriers, whose number rests on a slight overlap of the bands, so these figures are only rough.", "The remaining notes are on the crystal's structure and ground state.", "The ground state's bands, in r²SCAN, touch or overlap only slightly, and that functional can close a real gap."]}, "run_times": {"this_property": ["r²SCAN single point with band energies, 7 runs (24 atoms, 96 k-points): from 20 s (bands at 77 k-points) to 1.9 min (bands at 320 k-points) on 16 vCPUs, summing to 6.5 min.", "BoltzTraP2, band interpolation and Boltzmann transport, 4 runs (24 atoms, 10 bands): from 5 s (33 irreducible k-points) to 8 s (475 irreducible k-points) on 4 vCPUs (AMD EPYC), summing to 23 s.", "Together these used 1.7 vCPU-hours."]}}